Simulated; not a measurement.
{"material": "amorphous SiO₂/largely crystalline HfO₂ with an oxide layer of 75% Ti and 25% Yb", "family": "dipole layers between amorphous silica and largely crystalline hafnia", "design": {"dopant": "Ti", "codopant": "Yb", "share": 25}, "added_cations_1e14_per_cm2": {"Ti": 5.44, "Yb": 1.81}, "method": "Learned potentials made this structure. NEP89 quenched the two films, and PET-MAD relaxed them, and then, with every mass set to 25 u, melted the middle of the stack at 5000 K, held it at 3200 K for 4.5 ps, cooled it to 1400 K in 9 ps and then to 100 K, and relaxed it. r²SCAN in VASP at 420 eV (PAW, Γ point, dipole correction) then relaxed it for up to 12 steps, towards 0.12 eV/Å. Atoms tagged 0 stayed where the potentials put them, and those tagged 2 moved as one body. A threshold shift is the vacuum step of a blank, which is the same stack with a layer of HfO₂, less this stack's. The learned potential is poor for open 4f shells, so it melted Lu in place of Yb, and only the DFT relaxation tells the two apart. There Yb is trivalent, with its 4f electrons held in the core, so their levels are left out of the gap. Our DFT code has no PAW file of Eu, Gd or Yb with 4f in the core, so VASP calculated these cells. The undoped ones are our DFT code's.", "check_against_measurements": "This method missed its check: for six elements, differences between mean shifts were 0.32 V off, where 0.25 was allowed and predicting no change gives 0.44. That supports a large change's direction, and not its size. The other quantities are unchecked. Measured with Ti alone, in other stacks: about +0.25 V for 1 nm of its oxide (Maeng et al., Applied Physics Letters 96, 082905, 2010). No measured shift was compared for Yb.", "limits": "There is no silicon channel, gate metal or fixed charge, and the layer was put at the interface by hand. The potentials have no explicit long-range electrostatics. PET-MAD's energies favour large dipoles more than r²SCAN's do, so it probably exaggerates differences between layers. The slab's free faces can set its gap. The melt's height is fixed by an assumed volume for each oxide, which the added thickness mostly repeats.", "note": "This is one small glass. Its step scatters from glass to glass by 0.6 to 1.2 V, depending on the layer, so only the mean of many is a prediction. A state's shares are of its weight inside VASP's PAW spheres, and another division would give other shares.", "zero_of_the_shifts": "The blank only adds HfO₂ to HfO₂, which should shift nothing, yet its vacuum step lies 0.26 ± 0.05 V from that of the stack with no layer, for an unknown cause. So the zero of these shifts is unsure by about that much, and those from the blank were mostly more negative than the measured ones. This layer's mean shift is negative from the blank and positive from the stack with no layer, so the calculation doesn't show which way it moves a threshold.", "threshold_shift_of_all_cells_V": {"mean": -0.087, "standard_error": 0.07, "cells": 126, "mean_from_the_stack_with_no_layer": 0.182}, "r2SCAN": {"vacuum_step_hafnia_less_silica_eV": -1.414, "slab_gap_eV": 2.901, "highest_filled_state_shares": {"O": 0.92, "Si": 0.0, "Hf": 0.06, "Yb": 0.02, "Ti": 0.01}, "lowest_empty_state_shares": {"O": 0.09, "Si": 0.01, "Hf": 0.02, "Yb": 0.0, "Ti": 0.89}, "threshold_shift_V": -0.087, "largest_force_left_eV_per_angstrom": 0.084, "dopants": {"Ti": {"effective_coordination_number": 4.71, "oxygen_bond_angstrom": 1.923, "share_of_its_oxygens_on_Si": 0.19, "share_of_its_oxygens_on_Hf": 0.81}, "Yb": {"effective_coordination_number": 4.98, "oxygen_bond_angstrom": 2.18, "share_of_its_oxygens_on_Si": 0.64, "share_of_its_oxygens_on_Hf": 0.55}}, "Si_O_Si_bridges": 41, "oxygens_on_one_Si": 14, "O_O_bonds": 0}, "structure_from_the_learned_potentials": {"cell_angstrom": [10.5, 10.5, 29.0], "elements": "O Si O O O O Si O O O Si O O O Si O O Si O Si O Si O O O Si O Si Si O Si Si O O O O Si O O O O O Si O O O O O Si Si Si Si O O O O O O O O Si O O Si Si Si O O Si O Si O O Hf O Hf Hf Hf Hf O Hf O Hf Hf O O Hf O Hf O Hf O Hf O O Hf O O O Hf O Hf O O O O O O O O O O Hf O O O O O O O O O O O Hf Hf Hf O Hf O O Hf O O O O Hf O Hf O Hf O O O O O Yb O O O O O O O O O Yb Ti Ti O Ti Ti Ti Ti O O O", "tags": "01010000100110100100010101110100001000111101111011010101101111101001001111221122122112121211222211111221222112212122211112221221111212111222212111111111111111111111111", "positions_angstrom": [[2.121, 7.28, 5.406], [6.919, 8.626, 10.054], [10.264, 1.556, 8.141], [5.827, 8.336, 13.588], [2.691, 8.242, 7.895], [8.355, 8.876, 6.96], [4.831, 10.38, 6.289], [0.05, 10.174, 6.18], [9.404, 1.626, 14.046], [6.27, 8.581, 8.528], [0.687, 0.964, 6.917], [2.527, 8.888, 11.76], [1.431, 2.492, 10.085], [10.127, 7.461, 5.777], [2.112, 10.281, 11.034], [0.096, 8.623, 8.192], [5.405, 4.219, 6.555], [6.154, 5.574, 10.15], [1.073, 3.748, 7.745], [0.381, 2.865, 8.9], [3.674, 9.359, 5.711], [8.739, 4.282, 10.78], [3.021, 3.514, 5.882], [8.45, 9.218, 9.886], [0.8, 4.905, 5.422], [3.849, 4.948, 12.102], [5.22, 4.89, 11.279], [4.175, 0.785, 14.513], [0.868, 6.426, 5.989], [3.537, 2.252, 14.32], [1.425, 3.586, 6.17], [3.498, 0.993, 8.512], [4.831, 1.484, 5.815], [4.603, 10.494, 7.882], [7.565, 10.336, 13.657], [6.742, 6.724, 6.798], [9.913, 8.779, 6.73], [4.023, 2.496, 8.114], [3.209, 0.379, 9.981], [2.87, 3.68, 11.864], [9.315, 0.706, 11.51], [7.387, 4.568, 9.964], [6.857, 8.356, 7.042], [3.188, 6.365, 11.693], [4.186, 5.059, 13.675], [8.435, 3.124, 11.926], [6.721, 7.06, 10.532], [1.055, 6.288, 7.608], [1.92, 7.365, 11.61], [7.422, 4.825, 15.012], [1.317, 7.613, 8.498], [9.597, 9.679, 10.96], [0.813, 2.128, 5.767], [0.635, 9.949, 10.415], [2.126, 0.716, 7.66], [5.079, 0.377, 13.227], [0.398, 2.873, 12.567], [6.137, 9.443, 6.046], [9.293, 5.608, 11.466], [1.355, 7.241, 10.078], [6.218, 9.726, 12.916], [9.73, 3.676, 9.658], [0.931, 6.89, 12.838], [5.452, 5.758, 7.169], [9.428, 1.971, 12.458], [3.242, 7.932, 6.377], [4.287, 6.706, 6.562], [6.3, 9.543, 11.263], [4.372, 2.923, 6.571], [5.309, 5.519, 8.775], [1.766, 2.54, 11.675], [9.496, 8.578, 12.117], [6.141, 10.262, 18.15], [9.231, 6.779, 13.082], [2.608, 3.536, 21.573], [4.359, 4.95, 22.059], [4.439, 6.157, 18.279], [7.789, 5.931, 18.138], [4.358, 10.197, 22.073], [6.113, 6.062, 21.779], [5.926, 8.806, 19.51], [9.607, 3.532, 21.577], [0.858, 4.947, 22.059], [2.631, 8.865, 19.394], [9.6, 10.188, 18.335], [2.608, 0.81, 21.777], [2.121, 8.904, 16.077], [4.357, 8.823, 23.544], [0.474, 0.979, 17.461], [7.854, 3.574, 23.532], [4.468, 1.005, 17.895], [0.912, 9.881, 20.014], [9.609, 2.281, 23.161], [2.608, 8.784, 21.589], [4.355, 3.578, 23.53], [0.86, 10.196, 22.073], [8.556, 3.618, 15.268], [1.927, 4.462, 15.052], [9.723, 4.937, 17.991], [3.928, 3.83, 15.502], [2.679, 7.483, 14.703], [7.86, 4.948, 22.062], [0.858, 6.382, 23.59], [7.84, 9.779, 19.959], [4.359, 1.139, 23.589], [6.106, 3.538, 21.575], [6.106, 8.785, 21.589], [0.833, 4.672, 19.929], [7.853, 2.021, 19.854], [0.859, 1.138, 23.591], [0.861, 3.576, 23.53], [4.326, 4.745, 19.913], [2.609, 7.529, 23.168], [4.386, 2.202, 19.534], [7.864, 6.382, 23.593], [9.608, 0.805, 21.781], [6.111, 0.81, 21.779], [3.523, 2.863, 17.287], [1.038, 2.288, 18.999], [2.473, 0.015, 17.736], [4.391, 5.744, 16.264], [9.61, 6.06, 21.775], [9.607, 8.781, 21.588], [4.358, 6.383, 23.588], [6.161, 3.304, 19.464], [7.857, 10.195, 22.075], [6.109, 2.286, 23.16], [10.161, 5.345, 14.354], [2.675, 3.52, 19.324], [6.477, 2.118, 17.747], [3.212, 8.033, 17.563], [2.609, 2.286, 23.158], [2.474, 5.236, 18.149], [2.607, 6.062, 21.774], [4.27, 10.084, 19.818], [6.231, 7.316, 18.238], [9.654, 3.375, 19.401], [7.859, 1.136, 23.594], [9.61, 7.528, 23.168], [0.859, 8.823, 23.544], [6.11, 7.531, 23.17], [6.087, 3.821, 15.166], [7.854, 8.822, 23.546], [5.144, 1.004, 15.845], [8.854, 7.447, 18.944], [0.562, 2.435, 16.018], [7.14, 1.885, 15.646], [7.592, 5.88, 16.208], [3.196, 10.096, 14.973], [7.505, 5.714, 13.673], [4.225, 7.541, 19.802], [6.053, 4.791, 18.147], [2.064, 1.006, 12.116], [9.224, 2.075, 17.845], [9.096, 8.184, 14.705], [0.888, 6.854, 16.476], [4.713, 6.92, 14.523], [7.886, 0.713, 18.496], [9.756, 8.844, 19.604], [8.166, 0.138, 16.301], [9.022, 9.918, 14.867], [1.311, 6.123, 14.798], [0.786, 6.005, 18.232], [10.38, 3.36, 14.732], [0.92, 7.544, 19.202], [0.4, 10.024, 15.903], [7.924, 4.642, 19.869]]}, "structure_after_r2SCAN": {"cell_angstrom": [10.5, 10.5, 29.0], "elements": "O Si O O O O Si O O O Si O O O Si O O Si O Si O Si O O O Si O Si Si O Si Si O O O O Si O O O O O Si O O O O O Si Si Si Si O O O O O O O O Si O O Si Si Si O O Si O Si O O Hf O Hf Hf Hf Hf O Hf O Hf Hf O O Hf O Hf O Hf O Hf O O Hf O O O Hf O Hf O O O O O O O O O O Hf O O O O O O O O O O O Hf Hf Hf O Hf O O Hf O O O O Hf O Hf O Hf O O O O O Yb O O O O O O O O O Yb Ti Ti O Ti Ti Ti Ti O O O", "tags": "01010000100110100100010101110100001000111101111011010101101111101001001111221122122112121211222211111221222112212122211112221221111212111222212111111111111111111111111", "positions_angstrom": [[2.121, 7.28, 5.406], [6.942, 8.646, 10.032], [10.264, 1.556, 8.141], [5.877, 8.531, 13.514], [2.691, 8.242, 7.895], [8.355, 8.876, 6.96], [4.831, 10.38, 6.289], [0.05, 10.174, 6.18], [9.506, 1.613, 13.882], [6.27, 8.581, 8.528], [0.687, 0.964, 6.917], [2.622, 8.896, 11.703], [1.463, 2.45, 10.031], [10.127, 7.461, 5.777], [2.151, 10.293, 11.029], [0.096, 8.623, 8.192], [5.405, 4.219, 6.555], [6.183, 5.608, 10.122], [1.073, 3.748, 7.745], [0.381, 2.865, 8.9], [3.674, 9.359, 5.711], [8.781, 4.38, 10.748], [3.021, 3.514, 5.882], [8.507, 9.145, 9.885], [0.8, 4.905, 5.422], [3.886, 4.943, 12.001], [5.279, 4.865, 11.228], [4.133, 0.882, 14.293], [0.868, 6.426, 5.989], [3.536, 2.367, 14.164], [1.425, 3.586, 6.17], [3.498, 0.993, 8.512], [4.831, 1.484, 5.815], [4.603, 10.494, 7.882], [7.514, 10.597, 13.592], [6.742, 6.724, 6.798], [9.913, 8.779, 6.73], [4.023, 2.496, 8.114], [3.241, 0.4, 9.986], [2.916, 3.684, 11.748], [9.315, 0.811, 11.309], [7.461, 4.674, 9.888], [6.857, 8.356, 7.042], [3.211, 6.356, 11.603], [4.23, 5.091, 13.557], [8.449, 3.214, 11.884], [6.676, 7.106, 10.559], [1.055, 6.288, 7.608], [1.976, 7.398, 11.56], [7.45, 4.81, 14.809], [1.317, 7.613, 8.498], [9.616, 9.734, 10.936], [0.813, 2.128, 5.767], [0.672, 9.934, 10.432], [2.126, 0.716, 7.66], [5.062, 0.546, 12.997], [0.421, 2.953, 12.44], [6.137, 9.443, 6.046], [9.33, 5.719, 11.42], [1.348, 7.256, 10.068], [6.234, 9.908, 12.802], [9.785, 3.716, 9.679], [0.936, 7.0, 12.763], [5.452, 5.758, 7.169], [9.452, 2.027, 12.322], [3.242, 7.932, 6.377], [4.287, 6.706, 6.562], [6.364, 9.657, 11.174], [4.372, 2.923, 6.571], [5.309, 5.519, 8.775], [1.805, 2.55, 11.61], [9.477, 8.776, 12.226], [6.278, 10.297, 17.835], [9.237, 6.857, 13.045], [2.768, 3.625, 21.268], [4.518, 5.04, 21.754], [4.608, 6.246, 18.049], [7.956, 5.996, 17.889], [4.518, 10.287, 21.768], [6.272, 6.152, 21.474], [6.086, 8.896, 19.22], [9.767, 3.622, 21.272], [1.018, 5.037, 21.754], [2.796, 8.968, 19.109], [9.754, 10.25, 18.042], [2.768, 0.9, 21.472], [2.219, 8.962, 15.842], [4.517, 8.913, 23.239], [0.633, 1.054, 17.247], [8.014, 3.664, 23.227], [4.638, 1.071, 17.679], [1.083, 10.018, 19.712], [9.769, 2.371, 22.856], [2.767, 8.873, 21.284], [4.515, 3.668, 23.225], [1.019, 10.285, 21.768], [8.582, 3.598, 14.979], [2.005, 4.553, 14.924], [9.885, 4.985, 17.7], [3.988, 3.919, 15.341], [2.813, 7.519, 14.511], [8.02, 5.037, 21.757], [1.018, 6.471, 23.285], [7.986, 9.859, 19.656], [4.519, 1.228, 23.284], [6.265, 3.627, 21.27], [6.266, 8.875, 21.284], [0.974, 4.786, 19.647], [7.992, 2.119, 19.554], [1.019, 1.227, 23.286], [1.021, 3.666, 23.225], [4.454, 4.848, 19.635], [2.768, 7.618, 22.863], [4.546, 2.302, 19.287], [8.024, 6.471, 23.288], [9.768, 0.894, 21.476], [6.27, 0.9, 21.474], [3.617, 2.936, 17.1], [1.189, 2.397, 18.742], [2.589, 0.065, 17.452], [4.545, 5.808, 16.06], [9.77, 6.15, 21.47], [9.766, 8.871, 21.283], [4.518, 6.472, 23.283], [6.318, 3.361, 19.177], [8.017, 10.285, 21.77], [6.269, 2.375, 22.855], [10.206, 5.412, 14.224], [2.838, 3.61, 19.039], [6.562, 2.155, 17.462], [3.372, 8.126, 17.292], [2.769, 2.376, 22.853], [2.614, 5.346, 17.887], [2.767, 6.152, 21.469], [4.43, 10.194, 19.517], [6.418, 7.37, 18.02], [9.808, 3.454, 19.121], [8.019, 1.226, 23.289], [9.77, 7.618, 22.863], [1.018, 8.913, 23.239], [6.27, 7.62, 22.865], [6.126, 3.812, 14.943], [8.014, 8.912, 23.241], [5.137, 1.002, 15.611], [9.098, 7.487, 18.614], [0.7, 2.464, 15.781], [7.149, 1.788, 15.174], [7.71, 5.863, 15.985], [3.14, 10.181, 14.647], [7.493, 5.779, 13.505], [4.386, 7.659, 19.522], [6.207, 4.87, 17.912], [2.063, 1.024, 12.107], [9.41, 2.147, 17.611], [9.03, 8.209, 14.683], [0.99, 7.01, 16.277], [4.867, 6.967, 14.321], [8.029, 0.795, 18.168], [9.943, 8.92, 19.315], [8.288, 0.267, 16.107], [9.165, 9.954, 14.724], [1.403, 6.211, 14.643], [0.915, 6.098, 18.037], [10.44, 3.43, 14.554], [1.106, 7.668, 18.987], [0.464, 10.058, 15.66], [8.094, 4.732, 19.589]]}, "run_times": ["melt and quench of 2 cells with the learned potential PET-MAD, 64 runs (167 atoms): 2,597 to 5,814 s each on 4 vCPUs (AMD EPYC, Intel Xeon).", "r²SCAN relaxation in VASP, 128 runs (167 atoms): 1,083 to 16,173 s each on 16 vCPUs (AMD EPYC, Intel Xeon).", "HSE06 single point in VASP, 4 runs (167 atoms): 1,856 to 2,210 s each on 16 vCPUs (AMD EPYC, Intel Xeon)."]}